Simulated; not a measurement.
{"formula": "CsK2Na3Br6", "space_group": "C2/m", "property": "band gap", "method": {"name": "HSE06, without phonons or spin–orbit coupling, but for the values that name the coupling", "program": "dft"}, "notes": ["The change that spin–orbit coupling makes to the gap is from HSE06 made self-consistent with it."], "structure": {"cell": {"a": 19.7, "b": 4.42, "c": 9.118, "beta": 104.96}, "sites": [["Cs", "2a", 0, 0, 0], ["K", "4i", 0.3326, 0, 0.6652], ["Na", "2c", 0, 0, 0.5], ["Na", "4i", 0.3333, 0, 0.1728], ["Br", "4i", 0.1619, 0, 0.5949], ["Br", "4i", 0.1794, 0, 0.0732], ["Br", "4i", 0.493, 0, 0.2853]], "relaxed_in": "r²SCAN+rVV10", "starting_structure": "a calculated one from the Alexandria database"}, "values": {"band_gap_eV": 5.35, "gap_type": "direct", "valence_top_at": "Γ", "conduction_bottom_at": "Γ", "least_direct_gap_eV": 5.35, "band_gap_with_spin_orbit_eV": 5.2, "least_direct_gap_with_spin_orbit_eV": 5.2}, "ground_state": {"method": "r²SCAN+rVV10", "program": "dft", "energy_above_hull_meV_per_atom": 43, "band_gap_eV": 4.75, "magnetic_order": "none"}, "notes_on_the_results": {"on_the_method": {"known_error": "In our tests on ten ionic halides to which it gave 4 to 6 eV, HSE06 was 1.1 to 2.6 eV narrower than the measured band gap."}}, "run_times": {"this_property": ["HSE06 single point with band energies (12 atoms, 15 k-points, bands at 7 k-points): 12 s on 16 vCPUs (Intel Xeon).", "r²SCAN+SOC single point with band energies (12 atoms, 25 k-points, with a search for the band edges over many further k-points): 18 s on 16 vCPUs (Intel Xeon).", "HSE06+SOC single point (12 atoms, 15 k-points): 59 s on 16 vCPUs (Intel Xeon).", "r²SCAN single point, 2 runs (12 atoms): 9 s (24 k-points) and 22 s (108 k-points) on 4 vCPUs (Intel Xeon).", "r²SCAN single point with band energies (12 atoms, 24 k-points, bands at 64 k-points): 9 s on 16 vCPUs (Intel Xeon).", "r²SCAN single point with band energies (12 atoms, 24 k-points, bands at 13 k-points): 10 s on 4 vCPUs (Intel Xeon).", "Together these used 29 vCPU-minutes."]}}